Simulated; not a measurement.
{"formula": "Mg4FeO5", "space_group": "P-1", "property": "magnetic ordering temperature, exchange couplings and magnons", "method": {"name": "r²SCAN linear response, with a classical Monte Carlo", "program": "The DFT code and UppASD 6.0.2"}, "notes": ["The spins are turned slightly, with all the electrons free to relax, and the energy is mapped on E = −Σ J e·e over pairs of unit vectors, so a positive J favours parallel spins.", "The magnons are from linear spin-wave theory without anisotropy.", "The response leaves out the U with which the crystal was relaxed.", "The Curie–Weiss temperature is much rougher than an ordering temperature, and can have the wrong sign where couplings compete.", "A coupling's neighbours are the number of such pairs that an atom of its first site has, on average.", "With the same couplings, quantum spins S would have mean-field and Curie–Weiss temperatures (S + 1)/S times as large as these classical ones.", "An element's sites are numbered as they come in the structure.", "The remaining notes are on the crystal's structure and ground state.", "The crystal's structure is within 0.1 Å of space group Immm.", "In our tests on oxides, the gap in r²SCAN with a U missed measured ones by 0.5 eV on average, and was about as often too wide as too narrow.", "r²SCAN+U can choose the wrong magnetic order, or give one to a crystal that really has none.", "With a U, an order of the d orbitals can distort a crystal far more than it really does."], "caution": "Some of these results are doubtful; see the notes after them.", "structure": {"cell": {"a": 2.99, "b": 4.23, "c": 7.914, "alpha": 105.17, "beta": 100.26, "gamma": 90.26}, "sites": [["Mg", "2i", 0.2042, 0.2018, 0.4023], ["Mg", "2i", 0.3981, 0.3965, 0.7982], ["Fe", "1a", 0, 0, 0], ["O", "1c", 0, 0.5, 0], ["O", "2i", 0.2015, 0.7006, 0.3992], ["O", "2i", 0.3845, 0.8921, 0.7909]], "relaxed_in": "r²SCAN+U (U = 2.5 eV on Fe)", "starting_structure": "a calculated one from the Materials Project"}, "values": {"neel_temperature_K": 145, "mean_field_temperature_K": 334, "curie_weiss_temperature_K": 44, "model_keeps_the_order": true, "magnon_bandwidth_meV": 69, "fastest_magnon_speed_km_per_s": 13, "slowest_magnon_speed_km_per_s": 0.13, "mean_spins_with_what_they_induce_μB": {"Fe": 3.96}, "chief_couplings": [{"pair": "Fe–Fe", "distance_Å": 2.99, "neighbours": 2, "spins": "parallel", "J_meV": 24.2}, {"pair": "Fe–Fe", "distance_Å": 4.23, "neighbours": 2, "spins": "opposed", "J_meV": -17.8}, {"pair": "Fe–Fe", "distance_Å": 5.17, "neighbours": 2, "spins": "opposed", "J_meV": -0.6}, {"pair": "Fe–Fe", "distance_Å": 8.97, "neighbours": 8, "spins": "parallel", "J_meV": -0.01}]}, "ground_state": {"method": "r²SCAN+U", "program": "dft", "energy_above_hull_meV_per_atom": 11, "magnetic_order": "antiferromagnetic"}, "notes_on_the_results": {"notes": ["In this calculation it is an insulator. The moment on O3 (0.11 μB) counts as induced, and not as a spin. Induced moments are by Hirshfeld's partitioning.", "All of one atom's couplings add up to: Fe +86.3 meV. In such a sum each counts as positive where it favours this order. The model fades them out between 7 and 14 Å, and each sum is of the faded ones, though the chief couplings are given whole. In the model, parallel spins lie 37 meV per spin above this order, with the structure held.", "In the model this order is stable against every small turn, so no spiral, canting or other order lies lower.", "In one direction its order has next to no stiffness, since its layers or chains are hardly coupled or since couplings cancel, and a lone layer or chain of such spins never quite orders. So the Monte Carlo's figure is only an estimate: the temperature at which the order spreads across the finite sample that was simulated, or across one of its layers. Whether and where the real crystal orders would depend on its anisotropy and on quantum fluctuations, which are left out.", "The response is on a k-mesh of 160 points, with a smearing of 0.05 eV.", "For Cr, Mn, Fe and Ni, r²SCAN's couplings are usually too strong (judging by Alaei et al., arXiv:2504.15764). Classical spins order too low, which partly hides that in the temperature.", "The remaining notes are on the crystal's structure and ground state.", "The crystal's relaxation began in space group Immm with 10 atoms in the primitive cell, and didn't keep that symmetry.", "The lowest calculated mixture of competing phases rests on the fitted energy of Fe, with which that metal's compounds are usually off by 0.1 eV for each of its atoms, and seldom by over 0.3. Alloys and other metal-rich compounds of Fe are left out in r²SCAN+U, and one of them might lower the mixture."]}, "run_times": {"this_property": ["r²SCAN single point (20 atoms, 84 k-points, spin-polarised, light settings): 11 s on 16 vCPUs (AMD EPYC).", "r²SCAN single point with exchange couplings (20 atoms, 160 k-points, spin-polarised): 1.7 min on 16 vCPUs (Intel Xeon).", "UppASD, classical Heisenberg Monte Carlo temperature scan with the model's ground state and spin waves (2 spins and 118 couplings per cell, supercells of some thousands of spins): 1.7 min on 2 vCPUs (Intel Xeon).", "Together these used 33 vCPU-minutes."]}}